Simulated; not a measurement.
{"formula": "RbKFe2I8", "space_group": "C2/m", "property": "magnetic ordering temperature, exchange couplings and magnons", "method": {"name": "r²SCAN+U+rVV10 (U = 2.5 eV on Fe) fit to collinear orders' energies, with a classical Monte Carlo", "program": "The DFT code and UppASD 6.0.2", "known_error": "On oxides and fluorides with a U it was mostly too low, and came within a quarter of the measured ordering temperature for 7 of 9 in our first test but only 1 of 11 in a second, where it gave 0.1 to 2 times the measured one, and it was far too high for a ferromagnetic iodide."}, "notes": ["These values belong to the calculated collinear order, which may well not be the real one, and another order would have others.", "The couplings are from the energies of collinear orders, with the relaxed crystal held. 14 runs were made, in cells of up to 48 atoms. The k-meshes have 9 to 12 points.", "The model leaves out anisotropy, which can hold a collinear order against a small gain.", "The Curie–Weiss temperature is much rougher than an ordering temperature, and can have the wrong sign where couplings compete.", "A coupling's neighbours are the number of such pairs that an atom of its first site has, on average.", "With the same couplings, quantum spins S would have mean-field and Curie–Weiss temperatures (S + 1)/S times as large as these classical ones.", "With a U the couplings and magnons may still be too strong. Classical spins order too low, which can hide that in the temperature.", "The values leave out spin–orbit coupling.", "The remaining notes are on the crystal's structure and ground state.", "In our tests on five chlorides and bromides, the gap in r²SCAN with a U was up to 1.5 eV too narrow.", "With spin–orbit coupling a gap in r²SCAN+U+rVV10 is usually too narrow, so it needn't be nearer the real one than the gap without.", "r²SCAN+U+rVV10 can choose the wrong magnetic order, or give one to a crystal that really has none."], "caution": "Some of these results are doubtful; see the notes after them.", "values": {"neel_temperature_K": null, "mean_field_temperature_K": null, "curie_weiss_temperature_K": -95, "model_keeps_the_order": false, "magnon_bandwidth_meV": null, "mean_spins_with_what_they_induce_μB": {"Fe": 5.0}, "chief_couplings": [{"pair": "Fe–Fe", "distance_Å": 5.48, "neighbours": 1, "spins": "opposed", "J_meV": -2.42}, {"pair": "Fe–Fe", "distance_Å": 5.63, "neighbours": 1, "spins": "opposed", "J_meV": -2.2}, {"pair": "Fe–Fe", "distance_Å": 6.21, "neighbours": 2, "spins": "parallel", "J_meV": -0.96}, {"pair": "Fe–Fe", "distance_Å": 7.96, "neighbours": 4, "spins": "opposed", "J_meV": -4.21}, {"pair": "Fe–Fe", "distance_Å": 8.7, "neighbours": 2, "spins": "parallel", "J_meV": -0.14}, {"pair": "Fe–Fe", "distance_Å": 9.31, "neighbours": 2, "spins": "parallel", "J_meV": -0.46}]}, "structure": {"cell": {"a": 12.795, "b": 9.469, "c": 9.31, "beta": 109.03}, "sites": [["Rb", "2a", 0, 0, 0], ["K", "2c", 0, 0, 0.5], ["Fe", "4i", 0.3745, 0, 0.1986], ["I", "4i", 0.2505, 0, 0.3653], ["I", "4i", 0.2661, 0, 0.9162], ["I", "8j", 0.0075, 0.288, 0.2651]], "relaxed_in": "r²SCAN+U+rVV10 (U = 2.5 eV on Fe)", "starting_structure": "a calculated one from the Alexandria database"}, "ground_state": {"method": "r²SCAN+U+rVV10", "program": "dft", "energy_above_hull_meV_per_atom": 96, "magnetic_order": "antiferromagnetic"}, "notes_on_the_results": {"notes": ["They are fitted to E = −Σ J e·e over pairs of unit vectors, so a positive J favours parallel spins. There are 7 couplings, out to 9.3 Å, which take in those of longer bonds. Of the couplings, 1 is too small to tell from none, and taken as none. The fit misses the energies by 0.15 meV per spin, where those energies span 22 meV per spin.", "All of one atom's couplings add up to: Fe +18.4 meV. In such a sum each counts as positive where it favours this order. In the model, parallel spins lie 21 meV per spin above this order, with the structure held.", "Cooled in UppASD, the model ends in another collinear order, 0.64 meV per spin below this order. That gain is 6.5% of the cooled state's energy. In that state the Fe–Fe pairs at 5.63 Å that are opposed in this order have a mean cosine of +1.00, and the Fe–Fe pairs at 6.21 Å that are parallel in this order have a mean cosine of −1.00.", "In a classical Monte Carlo (UppASD) the cooled state orders at 49 K, against 76 K in mean field. Since that state isn't the collinear order that was calculated, neither of its temperatures is given as a value. The order's stiffness depends on distant couplings, which stand in for all longer ones, so the Monte Carlo's figure is rough.", "The remaining notes are on the crystal's structure and ground state.", "The crystal's relaxation began in space group P-3m1 with 12 atoms in the primitive cell, and didn't keep that symmetry.", "Against the structure on which the magnetic orders were first compared, the lowest one's relaxation strains the crystal by up to 28.1% and shifts atoms by up to 1.46 Å.", "The ground state's band edges weren't searched for again with spin–orbit coupling, so its gap with that may be too wide."]}, "run_times": {"this_property": ["r²SCAN+U+rVV10 single point, 14 runs (spin-polarised): from 9 s (24 atoms, 12 k-points) to 79 s (48 atoms, 9 k-points) on 16 vCPUs, summing to 8.7 min.", "UppASD, classical Heisenberg Monte Carlo temperature scan with the model's ground state (4 spins and 24 couplings per cell, supercells of some thousands of spins): 25 s on 16 vCPUs (Intel Xeon).", "Together these used 2.4 vCPU-hours."]}}